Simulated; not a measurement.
{"fragment": "IrCl", "formula": "IrCl", "face": "IrSi(011)", "about": "Part of a network of reactions for the thermal atomic layer deposition of IrSi on itself. The slab was cut from the crystal at rev-vdW-DF2's lattice (a = 5.556, b = 3.295, c = 6.265 Å), and is 7.4 Å thick, with its lowest 50% of atoms held and Si outermost. In rev-vdW-DF2 it had the lowest surface energy, by only 1 to 3%, of 38 endings of 9 low-index faces that aren't polar, each in its smallest cell, at chemical potentials midway between those of the film's equilibria with its two neighbouring solids. In rev-vdW-DF2's tests of this slab with Cl, CO and an adatom, a finer k-mesh than the energies' moved an energy of adsorption by up to 0.03 eV (1.6%), and more held layers by 0.07 eV (4.1%), where the percentages are of those energies' mean size.", "method": "Plane-wave PAW DFT. rev-vdW-DF2 made the structures and vibrations, from starts that learned potentials proposed, and r²SCAN+rVV10, optB88-vdW and RPBE are single points on those structures. optB88-vdW is close kin to rev-vdW-DF2, so their agreement shows little, and RPBE has no dispersion, so it binds large fragments too weakly. A star marks what is adsorbed. Each fragment is alone in its cell on a clean face, where a film that grows is crowded and rough. Energies are electronic, with no zero-point energy unless they say so. The slab is Ir48Si48, with its lowest 48 atoms held, in a cell of 1.57 nm² by 25 Å, with a dipole correction. Its k-mesh is 2×2 shifted for structures and 2×2 shifted for energies, which are extrapolated from a Gaussian smearing of 0.2 eV. Each energy had a search for lower electronic states. rev-vdW-DF2's also tested for a magnet, and the other methods have spin only where it found one. Free molecules and solids were relaxed in rev-vdW-DF2 too, in cells and meshes of their own, and each method has one cutoff for them and the slab. Atoms count as bonded within 1.22 times the sum of their covalent radii plus 0.1 Å, and hollows of different stacking aren't told apart. Wavenumbers are with the slab held still, so by the reduced mass the stretch of a bond to one of its atoms is too low, by up to about half where that atom is much the lighter.", "search": "The learned potential PET-MAD relaxed 40 starts, which were made by docking it at random sites. It then tried 16 changes to the lowest. Another learned potential relaxed 48 more starts. DFT relaxed 5 of the proposed structures.", "known_errors": ["Against 9 binding energies of H, O and small molecules on Ru, Rh and Ir, derived from measurements, the mean absolute error was 0.33 eV (29% of the mean size) in rev-vdW-DF2, 0.49 (43%) in r²SCAN+rVV10, 0.33 (29%) in optB88-vdW and 0.29 (25%) in RPBE. In rev-vdW-DF2, all of them were too strong. RPBE's error is mostly that of NH₃ and two alkanes, which it binds too weakly or not at all. In rev-vdW-DF2, 7 differences between them of over 0.2 eV (0.61 on average) were 25% off, and 100% had the right sign. So rev-vdW-DF2 missed our pass mark (0.2 eV and 25%, with differences under 50% off and 85% right in sign). Trends between faces are barely tested. No measured case had a halogen, a precursor or a large ligand, or was on Mo or a compound.", "In all 26 whole reactions that were checked against tabulated enthalpies (of metal halides, carbonyls and RuO₄), all four methods put the way from the gaseous precursor to the film too far uphill, by a mean 1.6 to 1.9 eV a molecule (47% to 57% of the mean size). Their spread doesn't show this error, and how it's shared among the steps is unknown.", "A random 75 early fragments were searched again, about three times as hard and from another seed. In rev-vdW-DF2 that found a state over 0.1 eV lower (3% of a mean formation energy) in 6 of them, by at most 0.8 eV. The larger ones among them had had about 50 to 65 starts on PET-MAD, where later ones have 112."], "formation_energy_eV": {"reaction": "Ir(solid) + HCl(g) → IrCl* + 0.5 H2(g)", "rev-vdW-DF2": -0.22, "r²SCAN+rVV10": -0.25, "optB88-vdW": -0.34, "RPBE": 0.0, "range": "0.34 eV, 168% of their mean size (0.12 eV without RPBE)", "signs": "too near zero to tell"}, "in_rev-vdW-DF2": {"bonded": "Ir to 4 Ir and 2 Si", "bonds_to_the_slab_Å": {"Ir1–Si(s)": [2.25, 2.41], "Ir1–Ir(s)": [2.64, 2.77, 2.77, 2.86]}, "own_bonds_Å": {"Ir1–Cl2": 2.28}, "bader_charge_e": -1.01, "bader_charges_e": {"Ir1": -0.59, "Cl2": -0.42}, "work_function_eV": {"clean": 4.95, "with_it": 5.22}, "d_band_centre_of_the_bonded_atoms_when_clean_eV": -2.11, "largest_move_of_a_slab_atom_Å": 0.49, "wavenumbers_cm-1": "44 57 113 128 148 333", "poses_and_their_eV_above_it_on_the_structures_mesh": [["Ir to 4 Ir and 2 Si", 0.0], ["Ir to 2 Ir and 2 Si", 0.14]], "structure_Å": "Ir1 0.00 0.00 0.77; Cl2 -0.11 1.41 2.56; Si(s) -0.17 0.11 -1.64; Ir(s) 1.89 1.27 -0.82; Ir(s) -2.44 -0.21 -0.70; Ir(s) -0.45 -2.17 -0.65; Ir(s) -0.73 2.34 -0.52; Si(s) 1.86 -1.19 0.37"}, "run_times": ["a search for a fragment's poses with the learned potential PET-MAD (98 atoms): 130 s on 16 vCPUs (AMD EPYC).", "relaxations with a learned potential, and not DFT (98 atoms): 6 s on one shared H100.", "rev-vdW-DF2 relaxation of a slab, 6 runs (96 to 98 atoms): 55 to 666 s each on 16 vCPUs (AMD EPYC, Intel Xeon).", "rev-vdW-DF2 single point on a slab, with a search for lower electronic states, 3 runs (96 to 98 atoms): 29 to 1,686 s each on 16 vCPUs (AMD EPYC, Intel Xeon).", "r²SCAN+rVV10 single point on a slab, with a search for lower electronic states, 2 runs (96 to 98 atoms): 116 to 554 s each on 16 vCPUs (AMD EPYC, Intel Xeon).", "optB88-vdW single point on a slab, with a search for lower electronic states, 2 runs (96 to 98 atoms): 31 to 36 s each on 16 vCPUs (AMD EPYC).", "RPBE single point on a slab, with a search for lower electronic states, 2 runs (96 to 98 atoms): 21 to 53 s each on 16 vCPUs (AMD EPYC).", "rev-vdW-DF2 force constants of an adsorbate by finite differences in the DFT code (98 atoms): 249 s on 16 vCPUs (AMD EPYC)."]}